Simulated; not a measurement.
{"formula": "SrCa3Ge2", "space_group": "Pmc2_1", "property": "point defect", "of": {"defect": "Ca vacancy", "site": ["Ca", "2b", 0.5, 0.1798, 0.6684]}, "method": {"name": "r²SCAN supercell at one k-point, searched from several starting structures in PBEsol, corrected for its size, and set against HSE06's band edges", "program": "VASP 6.6.1, with our DFT code for the band edges and the permittivity, and pydefect 0.10.1 for the correction"}, "caution": "Some of these results are doubtful; see the notes after them.", "structure": {"cell": {"a": 4.894, "b": 9.051, "c": 7.909}, "sites": [["Sr", "2a", 0, 0.071, 0], ["Ca", "2a", 0, 0.33, 0.3693], ["Ca", "2b", 0.5, 0.1798, 0.6684], ["Ca", "2b", 0.5, 0.4262, 0.0429], ["Ge", "2a", 0, 0.3563, 0.7557], ["Ge", "2b", 0.5, 0.1489, 0.2795]], "relaxed_in": "r²SCAN", "starting_structure": "a calculated one from the Alexandria database"}, "values": {"host_band_gap_eV": 0.82, "stable_charges": [2, -1, -2], "further_charges_may_be_stable": true, "transition_levels": [{"charges": "+2/-1", "above_valence_band_eV": 0.04, "below_conduction_band_eV": 0.78}, {"charges": "-1/-2", "above_valence_band_eV": 0.04, "below_conduction_band_eV": 0.78, "kind": "shallow acceptor"}], "formation_energy_with_fermi_level_at_valence_band_top_eV": {"+4": 2.4, "+2": 1.96, "+1": 2.11, "-1": 2.06, "-2": 2.1}, "formation_energy_with_fermi_level_in_mid_gap_eV": 1.29, "growth_for_these_energies": {"favours_the_defect": "most", "chemical_potentials_from_elements_at_0_K_eV": {"Ca": -0.66}, "in_equilibrium_with": ["the phases into which the crystal would decompose, in its place", "solid Ca₂Ge from the Materials Project", "solid CaGe from the Materials Project"]}, "opposite_growth": {"chemical_potentials_from_elements_at_0_K_eV": {"Ca": 0.0}, "in_equilibrium_with": ["the phases into which the crystal would decompose, in its place", "elemental Ca"], "adds_to_formation_energy_eV": 0.66}, "capture_of_a_carrier": {"charge_before": 2, "captures": "electron", "zero_phonon_line_eV": 0.66, "relaxation_energy_eV": 0.44, "mean_phonon_energy_meV": 9, "huang_rhys_factor": 51.1, "classical_barrier_to_nonradiative_capture_eV": 0.03, "emission_peak_if_radiative_eV": null, "emission_width_at_300_K_eV": null}}, "ground_state": {"method": "r²SCAN", "program": "our DFT code", "energy_above_hull_meV_per_atom": 6, "magnetic_order": "none"}, "notes_on_the_results": {"notes": ["Charges from +4 to −2 were calculated, in a supercell of 48 atoms whose images lie 12.0 Å apart. There, at one mean-value k-point, away from Γ, VASP relaxed 31 defect structures with PBEsol, and then, with r²SCAN, the best at each charge that the defect held. A relaxation stops, often at its first step in the second functional, once it is predicted to gain under 4 meV more in the first or 8 meV in the second, and that gain is counted. One that runs out of steps may have up to 50 meV left. The size correction (after Kumagai and Oba) uses a static permittivity of 23 to 26 by axis. Of three sites it is on the one that is lowest at a charge of −2, by 0.02 and 0.25 eV in PBEsol. Its other charges were started only there, and on another site its levels may differ.", "Aligned by the mean electrostatic potential, HSE06's valence-band top lies 0.09 eV below r²SCAN's, and its conduction-band bottom 0.04 eV above r²SCAN's, whose gap is 0.69 eV with the supercell's settings. Unless it is said below, a deep level stays put while those edges move, so its depth changes by that edge's shift.", "The level (+2/−1) takes more than one electron at once (negative U), and there the charge +1 lies 0.12 eV higher and 0 lies 0.03 eV higher by a hydrogen-like estimate. The level (−1/−2) is shallow: no deeper state of its hole was found by a search that began in PBEsol, and a hydrogen-like model with a calculated band mass of 0.46 free-electron masses binds it by roughly 0.04 eV.", "At a charge of −2, its 4 nearest Ge (at first 3.00 to 3.10 Å away) move about 0.15 Å outwards, and its 2 nearest Sr (at first 3.59 Å away) move about 0.3 Å inwards. At a charge of +2, one Ge atom nearby moves 3.1 Å, into the empty site, and then has 3 Ge at 2.69 to 3.00 Å and 1 Ca at 3.22 Å.", "At a charge of 0 it or the atoms near it can rearrange, but the best such structure that was found misses being stable by 0.58 eV where it comes nearest: one Ge atom nearby moves 2.8 Å, into the empty site, and then has 2 Ge at 2.69 to 3.04 Å and 3 Ca at 2.97 to 3.20 Å.", "These energies put the crystal 6 meV per atom above its competing phases of other formulas, which is within the functional's error, so it is taken as level with them, which narrows the chemical potentials' range or fixes them.", "At a charge of +2 the defect can capture an electron from the conduction-band bottom, which frees 0.66 eV. The atoms then move, by 10.0 amu^½ Å in mass-weighted distance, and give 0.44 eV to phonons, so the emission peaks at 0.22 eV. Of that relaxation, 0.08 eV is the correction for the cell's size, mostly for the ions' polarisation beyond it. The motion and its forces are only those within the cell. By the forces that set off that motion, the phonons' mean energy is 9 meV, and so the Huang–Rhys factor is 51. That makes the band 0.14 eV wide at half its height in the cold, and 0.36 eV at 300 K. The two states' parabolas cross 0.03 eV up, which is the classical barrier to capture without light. Any error in HSE06's gap passes into these energies. This capture is at the level (+2/+1), 0.16 eV above the valence-band top and 0.66 eV below the conduction-band bottom. That isn't among the levels above, since the state at a charge of +1 misses being stable by 0.12 eV where it comes nearest. In that state, with one unpaired electron and 57% of the atoms' spin on five Ca, two Ge and one Sr, one Ge atom nearby moves 2.8 Å, into the empty site, and then has 2 Ge at 2.68 to 2.97 Å and 3 Ca at 3.00 to 3.23 Å. Stiff modes rule the phonons' mean energy, so the Huang–Rhys factor is a lower bound. By these energies so much of what the capture frees goes to phonons that it would hardly give light, so its peak and width are only for information. In our tests in GaN, this method's emission peaks were 0.15 to 0.9 eV too low.", "At a charge of 0 or above, the vacancy's holes can bond the anions around it in many ways. So further starting structures brought those anions together, or moved one towards the empty site. The most promising new structures, if any, were also relaxed in r²SCAN, and count where it finds them clearly lower. A still lower one isn't ruled out. That near the valence-band top, and at so high a charge, (+2/−1) may not lie in the gap at all, given the error of the correction for the cell's size.", "These further numbers aren't settled. A state at a charge of +3 isn't counted, since a carrier is too loosely held for this method to be trusted on its energy. If it is counted, then by r²SCAN's own states, at +4, +3, +2, +1, 0 and −2, (+3/−2) lies 0.04 eV above the valence-band top. A carrier in a wide orbital is counted from its band edge there, and moves with it from r²SCAN to HSE06. The energy of so spread a hole depends on the cell. At its one k-point, the perfect crystal's highest filled level lies 0.07 eV below the valence-band top.", "At a charge of +4, where it isn't stable, the last carriers may be the band's own, which only so small a cell holds near the defect. At a charge of +2 it has in effect become Ge on Ca's site beside a vacancy of Ge. No barrier to that change was calculated, so a plain vacancy may persist, with other levels. Only the nearest neighbours are listed, so longer bonds may be left out.", "The remaining notes are on the crystal's structure and ground state.", "At its size, the gap in r²SCAN is typically 20 to 40% too narrow, by our tests, and can be under half the real one."], "on_the_method": {"known_error": "This sort of defect wasn't checked systematically, but donors' levels deeper than 0.1 eV were 0.4 eV from measured ones on average, and anion vacancies' 0.6 eV; formation energies were 0.5 eV off for Schottky and Frenkel pairs, nearly all in halides, and a like calculation of neutral oxygen vacancies was 0.8 eV off."}}, "run_times": {"this_property": ["Our DFT code, r²SCAN single point (12 atoms, 45 k-points): 31 s on 4 vCPUs (Intel Xeon).", "Our DFT code, HSE06 single point with band energies (12 atoms, 54 k-points, bands at 2 k-points): 3.1 min on 16 vCPUs (AMD EPYC).", "Our DFT code, r²SCAN single point with band energies (12 atoms, 72 k-points, bands at 4 k-points): 28 s on 4 vCPUs (Intel Xeon).", "Our DFT code, r²SCAN DFPT Γ-point phonons, permittivity and Born charges with their ground state (12 atoms, 108 k-points, further k-points of its own for the field's response): 2.1 min on 16 vCPUs (AMD EPYC).", "pydefect, finite-size charge corrections, 33 runs: 2 to 4 s each on 4 vCPUs, summing to 73 s.", "Its runs, timed or not, include those on the perfect crystal, and any on an element, but not those behind its hull of competing phases."]}}